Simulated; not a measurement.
{"formula": "Cs3MgBr5", "space_group": "I4/mcm", "property": "effective masses", "method": {"name": "r²SCAN+rVV10 without spin–orbit coupling or phonons, as the bare bands' conductivity masses, averaged over each edge's carriers at 300 K", "program": "The DFT code and BoltzTraP2 26.3.1", "known_error": "We have no test on bands as narrow as its holes', whose masses depend strongly on the functional, and whose real carriers often hop as small polarons, while in our tests the electrons' masses of 12 semiconductors were 8% off HSE06's."}, "notes": ["A carrier's mass is the harmonic mean over directions.", "The distance to the next band is the least at one k-point, among the states within 0.1 eV of the edge.", "Coordinates of k are in the reciprocal axes of the conventional cell.", "The remaining notes are on the crystal's structure and ground state.", "The gap of a halide in r²SCAN+rVV10 is typically 25 to 35% too narrow, by our tests."], "caution": "Some of these results are doubtful; see the notes after them.", "values": {"electron_mass_mₑ": 0.36, "electron_masses_by_direction_mₑ": {"in the ab plane": 0.37, "along c": 0.35}, "electron_density_of_states_mass_mₑ": 0.36, "effective_density_of_conduction_states_at_300_K_per_cm3": 5.3e+18, "conduction_bottom_at": "Γ", "distance_to_the_next_conduction_band_eV": 1.32, "hole_mass_mₑ": 4.4, "hole_masses_by_direction_mₑ": {"in the ab plane": 3.2, "along c": 14}, "hole_density_of_states_mass_mₑ": 11, "effective_density_of_valence_states_at_300_K_per_cm3": 9.4e+20, "valence_top_at": "zone-boundary point k = (0.5, 0.5, 0)", "distance_to_the_next_valence_band_eV": 0.0}, "structure": {"cell": {"a": 9.452, "c": 15.511}, "sites": [["Cs", "4a", 0, 0, 0.25], ["Cs", "8h", 0.1567, 0.6567, 0], ["Mg", "4b", 0, 0.5, 0.25], ["Br", "4c", 0, 0, 0], ["Br", "16l", 0.1485, 0.6485, 0.3456]], "relaxed_in": "r²SCAN+rVV10", "starting_structure": "a calculated one from the Alexandria database"}, "ground_state": {"method": "r²SCAN+rVV10", "program": "dft", "energy_above_hull_meV_per_atom": 14, "magnetic_order": "none"}, "notes_on_the_results": {"notes": ["HSE06 puts the valence top at zone-boundary point k = (0, 0, 1), so the holes' masses may differ from these.", "With spin–orbit coupling the valence top is at Γ, so the holes' masses may differ from these."]}, "run_times": {"this_property": ["r²SCAN+rVV10 single point with band energies, 6 runs (18 atoms, 16 k-points): from 9 s (bands at 12 k-points) to 61 s (bands at 320 k-points) on 16 vCPUs, summing to 3.2 min.", "BoltzTraP2, band interpolation and Boltzmann transport (18 atoms, 7 bands, 394 irreducible k-points): 5 s on 4 vCPUs (Intel Xeon).", "Together these used 52 vCPU-minutes."]}}